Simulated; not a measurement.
{"formula": "FeCoRh6", "space_group": "P4/mmm", "property": "magnetocrystalline anisotropy and orbital moments", "method": {"name": "r²SCAN with spin–orbit coupling, in the projected form, by second variation, summed by tetrahedra", "program": "dft", "known_error": "On 20 ferromagnetic metals in our tests, given their measured structures and orders, it had the measured easy direction for 16 and the anisotropy constant within a factor of two for 10, but another order can reverse its sign. r²SCAN has no unique form for spins that can tilt. On 60 random magnets with small cells, in the DFT code but with smearing, older PAW data and coarser k-meshes, the spin–orbit part in its multicollinear form, which we trust less, differed from the projected form's by a median of 21%, and had the other sign for 6. In the projected form, second variation came within 10% of self-consistent runs for 56 of the 58 of those that had both."}, "notes": ["The anisotropy field is 2K/M, the magnetic hardness is √(K/μ₀M²), and the bound on the energy product is for a coercivity as large as that field.", "The anisotropy is for 0 K, and includes the dipolar energy. We haven't tested the orbital moments against measurements.", "An element's sites are numbered as they come in the structure.", "The remaining notes are on the crystal's structure and ground state.", "r²SCAN puts the magnetic metals Cr, Fe and Co too low in energy beside many of their compounds, so one that has been made can seem unstable, most of all where that element is among its competing phases.", "r²SCAN can give a metal moments that are too large, or that the real one lacks, and can choose the wrong order."], "structure": {"cell": {"a": 3.768, "c": 7.544}, "sites": [["Fe", "1a", 0, 0, 0], ["Co", "1b", 0, 0, 0.5], ["Rh", "1c", 0.5, 0.5, 0], ["Rh", "1d", 0.5, 0.5, 0.5], ["Rh", "4i", 0, 0.5, 0.2527]], "relaxed_in": "r²SCAN", "starting_structure": "a calculated one from the Alexandria database"}, "values": {"anisotropy_constant_MJ_per_m3": 0.25, "anisotropy_energy_meV_per_magnetic_atom": 0.084, "easy_axis": "c", "direction_is_clear_of_the_k_point_error": true, "anisotropy_field_T": 0.72, "magnetic_hardness_parameter": 0.64, "bound_on_the_energy_product_kJ_per_m3": 155, "spin_magnetisation_T": 0.88, "orbital_moments_μB": {"spins along c": {"Fe": 0.06, "Co": 0.09, "Rh1": 0.029, "Rh2": 0.032, "Rh3": 0.03}, "spins along a": {"Fe": 0.064, "Co": 0.094, "Rh1": 0.023, "Rh2": 0.032, "Rh3": 0.029}}}, "ground_state": {"method": "r²SCAN", "program": "dft", "energy_above_hull_meV_per_atom": 29, "magnetic_order": "ferromagnetic"}, "notes_on_the_results": {"notes": ["Spin–orbit coupling is added to the collinear state by second variation. In r²SCAN the spin moments within atomic spheres are Fe 3.39, Co 2.31, Rh1 0.44, Rh2 0.48, Rh3 0.47 μB. The magnetic atoms are taken to be those of Fe and Co.", "The easy axis is c. Spins at right angles to it, along a, cost 0.084 meV per magnetic atom more, so K = 0.252 MJ/m³, to within about 0.049 from the k-points and how they are summed.", "In meV per magnetic atom, the energy along a less that along c is made of +0.053 from spin–orbit coupling in second variation with smearing, +0.033 from removing the smearing and −0.001 from the dipolar fields between the atoms (without a sample's shape). Half the change in each element's spin–orbit energy is Fe −0.031, Co −0.016, Rh +0.086. That splits what two elements cause together equally between them, and would add up to the first part if second order were exact. The shares leave out what removing the smearing adds, so they are at best a rough guide to which element causes the anisotropy.", "Orbital moments are means over a site's atoms, projected on orthogonalised (Löwdin) atomic orbitals, in second variation, and positive where parallel to the atom's spin.", "The dipolar part is summed over the spin density of the run without spin–orbit coupling. It leaves out each atom's field on itself, taking an atom to be all the points that lie nearest to it.", "In its projected form, r²SCAN sees the spin density only along the direction that is being tested, so a tilt of the spins away from that direction has no exchange field.", "The finest k-mesh has 11,664 points. The directions' energies are summed on it by tetrahedra, which have no smearing but converge more slowly with the k-mesh. The density, the spin and orbital moments and the elements' shares have a Gaussian smearing of 0.1 eV. The PAW data and the cutoff, of 561 eV, are the defaults of the DFT code."]}, "run_times": {"this_property": ["r²SCAN single point (8 atoms, 432 k-points, spin-polarised): 51 s on 4 vCPUs (Intel Xeon).", "NumPy and SciPy, dipolar sum over the spin density: 8 s on 4 vCPUs (Intel Xeon).", "r²SCAN single point with force-theorem magnetic anisotropy, continued from the converged state, 2 runs (8 atoms, 432 k-points, spin-polarised): 2.7 min (3,456-point k-mesh for the non-self-consistent bands) and 7.0 min (11,664-point k-mesh for the non-self-consistent bands) on 4 vCPUs (Intel Xeon).", "Together these used 43 vCPU-minutes."]}}